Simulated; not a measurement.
{"formula": "AgMgRhCl6", "space_group": "P-31c", "property": "effective masses", "method": {"name": "r²SCAN without spin–orbit coupling or phonons, as the bare bands' conductivity masses, averaged over each edge's carriers at 300 K", "program": "The DFT code and BoltzTraP2 26.3.1"}, "notes": ["A carrier's mass is the harmonic mean over directions.", "The distance to the next band is the least at one k-point, among the states within 0.1 eV of the edge.", "Spin–orbit coupling splits a degenerate valence top, and can make the holes' density-of-states mass lighter.", "Coordinates of k are in the reciprocal axes of the conventional cell.", "The remaining notes are on the crystal's structure and ground state.", "r²SCAN puts Cu's and Ag's filled d levels too high, so such a compound's gap is typically 1 to 2 eV too narrow, and can close."], "caution": "Some of these results are doubtful; see the notes after them.", "values": {"electron_mass_mₑ": 2.6, "electron_masses_by_direction_mₑ": {"in the ab plane": 3.7, "along c": 1.6}, "electron_density_of_states_mass_mₑ": 7.2, "effective_density_of_conduction_states_at_300_K_per_cm3": 4.8e+20, "conduction_bottom_at": "near k = (0.42, −0.19, 0.31)", "distance_to_the_next_conduction_band_eV": 0.0, "hole_mass_mₑ": 3.0, "hole_masses_by_direction_mₑ": {"in the ab plane": 3.9, "along c": 2.1}, "hole_density_of_states_mass_mₑ": 8.0, "effective_density_of_valence_states_at_300_K_per_cm3": 5.7e+20, "valence_top_at": "Γ", "distance_to_the_next_valence_band_eV": 0.0}, "structure": {"cell": {"a": 6.225, "c": 11.867}, "sites": [["Ag", "2b", 0, 0, 0], ["Mg", "2c", "1/3", "2/3", 0.25], ["Rh", "2d", "2/3", "1/3", 0.25], ["Cl", "12i", 0.0168, 0.3652, 0.6352]], "relaxed_in": "r²SCAN", "starting_structure": "a calculated one from the Alexandria database"}, "ground_state": {"method": "r²SCAN", "program": "dft", "energy_above_hull_meV_per_atom": 10, "magnetic_order": "none"}, "notes_on_the_results": {"notes": ["Two bands meet at the valence top, to within 5 meV."], "on_the_method": {"known_error": "We have no test on bands as narrow as its holes', whose masses depend strongly on the functional, and whose real carriers often hop as small polarons."}}, "run_times": {"this_property": ["r²SCAN single point with band energies, 6 runs (18 atoms, 32 k-points): from 6 s (bands at 30 k-points) to 46 s (bands at 320 k-points) on 16 vCPUs, summing to 1.7 min.", "r²SCAN single point with band energies (18 atoms, 32 k-points, bands at 1 k-point): 13 s on 4 vCPUs (Intel Xeon).", "BoltzTraP2, band interpolation and Boltzmann transport (18 atoms, 10 bands, 450 irreducible k-points): 21 s on 4 vCPUs (AMD EPYC).", "Together these used 30 vCPU-minutes."]}}